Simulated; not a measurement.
{"formula": "BaSn5Te7", "space_group": "Cmcm", "property": "Mössbauer parameters", "of": {"nucleus": "119Sn"}, "method": {"name": "r²SCAN+rVV10", "program": "dft", "known_error": "In our tests its isomer shifts missed 27 measured ones by 0.12 mm/s on average, and its splittings were typically a quarter off, and too large for tin(II)."}, "notes": ["The parameters are for atoms at rest. Velocities are for the γ ray of 23.87 keV. The splitting has the sign of eQVzz, for the excited level's tabulated quadrupole moment Q of −132 mb (Stone, IAEA, INDC(NDS)-0833, 2021). A site's number counts its element's sites in the structure's order.", "The isomer shift is against CaSnO₃ or SnO₂, from the density at the nucleus by a straight line that is fitted to the measured shifts of 27 sites. How well it ranks similar crystals hasn't been tested.", "Spin–orbit coupling is left out, which can move the gradients at and beside Sn and Te. In our tests it moved some heavy elements' by next to nothing, and Bi's in Bi₂Se₃ by over half."], "values": {"sites": {"Sn1": {"isomer_shift_mm_per_s": 3.26, "quadrupole_splitting_mm_per_s": -0.25, "Vzz_1e21_V_per_m2": 2.91, "asymmetry": 0.38, "Vzz_axis": "towards a neighbouring Te"}, "Sn2": {"isomer_shift_mm_per_s": 2.98, "quadrupole_splitting_mm_per_s": 0.29, "Vzz_1e21_V_per_m2": -3.43, "asymmetry": 0.15, "Vzz_axis": "towards a neighbouring Te"}, "Sn3": {"isomer_shift_mm_per_s": 3.19, "quadrupole_splitting_mm_per_s": 0.45, "Vzz_1e21_V_per_m2": -5.43, "asymmetry": 0.11, "Vzz_axis": "towards a neighbouring Te"}}, "mean_isomer_shift_mm_per_s": 3.12}, "structure": {"cell": {"a": 4.479, "b": 14.471, "c": 26.657}, "sites": [["Ba", "4c", 0, 0.202, 0.25], ["Sn", "4a", 0, 0, 0], ["Sn", "8f", 0, 0.2753, 0.5718], ["Sn", "8f", 0, 0.4555, 0.1463], ["Te", "4c", 0, 0.5239, 0.25], ["Te", "8f", 0, 0.0993, 0.108], ["Te", "8f", 0, 0.1798, 0.6702], ["Te", "8f", 0, 0.3651, 0.0364]], "relaxed_in": "r²SCAN+rVV10", "starting_structure": "a calculated one from the Alexandria database"}, "ground_state": {"method": "r²SCAN+rVV10", "program": "dft", "energy_above_hull_meV_per_atom": 26, "magnetic_order": "none"}, "notes_on_the_results": {"notes": ["At Sn1, a coarser mesh of k-points changes the quadrupole splitting by 0.02 mm/s.", "By Löwdin's projections, Sn1's valence shell holds 1.83 s and 2.01 p electrons, of which the p orbital along the axis of Vzz holds 0.66 electrons, and the two across it 0.68 each on average; Sn2's valence shell holds 1.74 s and 2.09 p electrons, of which the p orbital along the axis of Vzz holds 0.72 electrons, and the two across it 0.69 each on average; Sn3's valence shell holds 1.78 s and 2.02 p electrons, of which the p orbital along the axis of Vzz holds 0.71 electrons, and the two across it 0.66 each on average. These counts move charge from anions to cations, so they compare only between sites with like neighbours, and to about 0.03 electron. In our tests an imbalance of under 0.2 electron followed the gradient poorly. In a few test crystals an s electron was worth about +3.6 mm/s of shift, and a p electron −0.4."]}, "run_times": {"this_property": ["r²SCAN+rVV10 single point with electric field gradients, 2 runs (26 atoms): 86 s (80 k-points) and 1.7 min (160 k-points) on 16 vCPUs (Intel Xeon).", "r²SCAN+rVV10 single point (26 atoms, 108 k-points): 79 s on 16 vCPUs (Intel Xeon).", "Together these used 71 vCPU-minutes."]}}